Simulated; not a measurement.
{"formula": "CdPdF6", "space_group": "R-3", "property": "point defect", "of": {"defect": "O on F's site"}, "method": {"name": "r²SCAN supercell at one k-point, searched from several starting structures in PBEsol, corrected for its size, and set against HSE06's band edges", "program": "VASP 6.6.1, with our DFT code for the band edges and the permittivity, and pydefect 0.10.1 for the correction", "known_error": "Twenty-four acceptors' levels were 0.26 eV from measured ones on average, and mostly too deep; formation energies were 0.5 eV off for Schottky and Frenkel pairs, nearly all in halides, and a like calculation of neutral oxygen vacancies was 0.8 eV off."}, "notes": ["Charges from +1 to −1 were calculated, in a supercell of 64 atoms whose images lie 10.2 Å apart. There, at one mean-value k-point, away from Γ, VASP relaxed eleven defect structures with PBEsol, and then, with r²SCAN, the best at each charge that the defect held. A relaxation stops, often at its first step in the second functional, once it is predicted to gain under 4 meV more in the first or 8 meV in the second, and that gain is counted. One that runs out of steps may have up to 50 meV left. The size correction (after Kumagai and Oba) uses a static permittivity of 5.4 to 6.2 by axis.", "F₂ and O₂ are taken as no richer than at 1000 K and 1 bar, and all else is at 0 K.", "The remaining notes are on the crystal's structure and ground state.", "In our tests on compounds of Rh, Ir, Pd, Pt or Au with oxygen or a halogen, the gap in r²SCAN was typically 30 to 50% narrower than HSE06's, which may itself be too wide."], "structure": {"cell": {"a": 5.085, "c": 14.476}, "sites": [["Cd", "3a", 0, 0, 0], ["Pd", "3b", 0, 0, 0.5], ["F", "18f", 0.0217, 0.3673, 0.0892]], "relaxed_in": "r²SCAN", "starting_structure": "a calculated one from the Materials Project"}, "values": {"host_band_gap_eV": 4.08, "stable_charges": [1, 0, -1], "transition_levels": [{"charges": "+1/0", "above_valence_band_eV": 1.21, "below_conduction_band_eV": 2.88}, {"charges": "0/-1", "above_valence_band_eV": 3.32, "below_conduction_band_eV": 0.76}], "formation_energy_with_fermi_level_at_valence_band_top_eV": {"+1": 1.1, "0": 2.3, "-1": 5.62}, "formation_energy_with_fermi_level_in_mid_gap_eV": 2.3, "growth_for_these_energies": {"favours_the_defect": "most", "chemical_potentials_from_elements_at_0_K_eV": {"O": -1.1, "F": -1.51}, "in_equilibrium_with": ["O₂ gas at 1000 K and 1 bar", "solid CdF₂ from the Materials Project", "solid PdF₃ from our own calculations"]}, "unpaired_electrons": {"+1": 2, "0": 1, "-1": 0}, "capture_of_a_carrier": {"charge_before": -1, "captures": "hole", "zero_phonon_line_eV": 3.32, "relaxation_energy_eV": 0.87, "mean_phonon_energy_meV": 29, "huang_rhys_factor": 30.2, "classical_barrier_to_nonradiative_capture_eV": 1.72, "emission_peak_if_radiative_eV": 2.45, "emission_width_at_300_K_eV": 0.52}}, "ground_state": {"method": "r²SCAN", "program": "our DFT code", "energy_above_hull_meV_per_atom": 0, "magnetic_order": "none"}, "notes_on_the_results": {"notes": ["Aligned by the mean electrostatic potential, HSE06's valence-band top lies 1.27 eV below r²SCAN's, and its conduction-band bottom 0.51 eV above r²SCAN's, whose gap is 2.31 eV with the supercell's settings. Unless it is said below, a deep level stays put while those edges move, so its depth changes by that edge's shift.", "At a charge of −1, it has 1 Pd at 1.90 Å and 1 Cd at 2.15 Å, where F had 1 Pd at 1.92 Å and 1 Cd at 2.23 Å, and lies 0.5 Å off the site. At a charge of 0, with one unpaired electron and 87% of the atoms' spin on one O, it has 1 Pd at 1.88 Å and 1 Cd at 2.27 Å, where F had 1 Pd at 1.92 Å and 1 Cd at 2.23 Å. At a charge of +1, with two unpaired electrons and 58% of the atoms' spin on one O, it has 1 Pd at 1.83 Å and 1 Cd at 2.39 Å, where F had 1 Pd at 1.92 Å and 1 Cd at 2.23 Å.", "At a charge of −1 the defect can capture a hole from the valence-band top, which frees 3.32 eV. The atoms then move, by 8.5 amu^½ Å in mass-weighted distance, and give 0.87 eV to phonons, so the emission peaks at 2.45 eV. Of that relaxation, 0.28 eV is the correction for the cell's size, mostly for the ions' polarisation beyond it. The motion and its forces are only those within the cell. By the forces that set off that motion, the phonons' mean energy is 29 meV, and so the Huang–Rhys factor is 30. That makes the band 0.37 eV wide at half its height in the cold, and 0.52 eV at 300 K. The two states' parabolas cross 1.7 eV up, which is the classical barrier to capture without light. Any error in HSE06's gap passes into these energies. Stiff modes rule the phonons' mean energy, so the Huang–Rhys factor is a lower bound. The hole is taken from its band's edge, though by this method it first traps itself in this crystal, by 0.60 eV, which would lower the zero-phonon line by as much. In our tests in GaN, this method's emission peaks were 0.15 to 0.9 eV too low.", "The level (+1/0) lies inside r²SCAN's own valence band, and would leave the gap if it moved with that edge to HSE06's. By this method, the last electron at a charge of −1 is bound hardly more deeply, if at all, than one that traps itself in the perfect crystal, which gains 0.93 eV with its self-interaction avoided. So it may belong or pass to the host, and that charge may not be stable. Each charge's spin was chosen at a k-point that splits degenerate levels, and in PBEsol unless another came close there, so a higher one may be the true one. Only the nearest neighbours are listed, so longer bonds may be left out. In such a compound of Pd, HSE06's gap may be too wide as well as too narrow, and the levels' depths err with it. The edges' error also passes into the formation energies of charged states, and of those with a shallow or localised carrier."]}, "run_times": {"this_property": ["Our DFT code, r²SCAN single point (8 atoms, 98 k-points): 5 s on 4 vCPUs (Intel Xeon).", "Our DFT code, HSE06 single point with band energies (8 atoms, 98 k-points, bands at 1 k-point): 40 s on 16 vCPUs (Intel Xeon).", "Our DFT code, r²SCAN single point with band energies (8 atoms, 196 k-points, bands at 4 k-points): 10 s on 4 vCPUs (Intel Xeon).", "Our DFT code, r²SCAN DFPT Γ-point phonons, permittivity and Born charges with their ground state (8 atoms, 162 k-points, further k-points of its own for the field's response): 20 s on 16 vCPUs (Intel Xeon).", "pydefect, finite-size charge corrections, 10 runs: 1 to 3 s each on 4 vCPUs (AMD EPYC), summing to 19 s.", "Its runs, timed or not, include those on the perfect crystal, and any on an element, but not those behind its hull of competing phases."]}}